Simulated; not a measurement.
{"formula": "Na3CrO4", "space_group": "P2_1", "property": "effective masses", "method": {"name": "r²SCAN+U without spin–orbit coupling or phonons, as the bare bands' conductivity masses, averaged over each edge's carriers at 300 K", "program": "The DFT code and BoltzTraP2 26.3.1"}, "notes": ["A carrier's mass is the harmonic mean over directions.", "The distance to the next band is the least at one k-point, among the states within 0.1 eV of the edge.", "A density-of-states mass is that of one band with both spins which would hold as many carriers.", "The moments are held in their order, which a real crystal may have lost at 300 K. Another order, even of nearly the same energy, can halve or double a heavy mass.", "Values are capped at 50 mₑ. A heavier mass is only rough, and the interpolation's noise can make it far too light.", "These masses can depend strongly on the U, and with the same U two codes differed by a quarter in one of our tests. Real carriers in such a crystal may hop as small polarons, which are left out.", "Coordinates of k are in the reciprocal axes of the conventional cell.", "The remaining notes are on the crystal's structure and ground state.", "r²SCAN+U can choose the wrong magnetic order, or give one to a crystal that really has none.", "With a U, an order of the d orbitals can distort a crystal far more than it really does."], "caution": "Some of these results are doubtful; see the notes after them.", "structure": {"cell": {"a": 6.038, "b": 5.484, "c": 7.052, "beta": 90.12}, "sites": [["Na", "2a", 0.1493, 0, 0.2502], ["Na", "2a", 0.3256, 0.4939, 0.4918], ["Na", "2a", 0.3288, 0.4976, 0.0053], ["Cr", "2a", 0.1772, 0.9843, 0.7498], ["O", "2a", 0.0915, 0.5806, 0.2474], ["O", "2a", 0.1901, 0.6754, 0.7474], ["O", "2a", 0.3035, 0.084, 0.9526], ["O", "2a", 0.3071, 0.0806, 0.5484]], "relaxed_in": "r²SCAN+U (U = 1 eV on Cr)", "starting_structure": "a calculated one from the Alexandria database"}, "values": {"electron_mass_mₑ": 18, "electron_masses_by_direction_mₑ": {"along b": 9.3, "at 20° from [10−1]": 30, "at 20° from the normal to the bc plane": 41}, "electron_density_of_states_mass_mₑ": 13, "effective_density_of_conduction_states_at_300_K_per_cm3": 1.2e+21, "conduction_bottom_at": "zone-boundary point k = (0.5, 0.5, −0.5)", "distance_to_the_next_conduction_band_of_its_spin_eV": 0.0, "distance_to_the_conduction_bottom_of_the_other_spin_eV": 0.86, "hole_mass_mₑ": 10, "hole_masses_by_direction_mₑ": {"along b": 4.8, "at 4° from [101]": 11, "at 13° from [10−1]": "over 50"}, "hole_density_of_states_mass_mₑ": 7.3, "effective_density_of_valence_states_at_300_K_per_cm3": 4.9e+20, "valence_top_at": "zone-boundary point k = (0.5, 0, −0.5)", "distance_to_the_next_valence_band_of_its_spin_eV": 0.0, "distance_to_the_valence_top_of_the_other_spin_eV": 2.44}, "ground_state": {"method": "r²SCAN+U", "program": "dft", "energy_above_hull_meV_per_atom": 0, "magnetic_order": "ferromagnetic", "kind_of_order_is_decided_in_this_method": false}, "notes_on_the_results": {"notes": ["Two bands of one spin meet at the conduction bottom, to within 5 meV.", "Holes, whose edge lies at the zone-boundary point k = (0.5, 0, −0.5): 4.85 mₑ along b, 11.4 at 4° from [101] and 170 at 13° from [10−1], with a harmonic mean of 10.0. Their density-of-states mass, that of one band with both spins which would hold as many carriers as all their valleys do, is 7.25 mₑ. At the edge's own wavevector, the next band of its spin lies 0.10 eV lower. Among the states within 0.1 eV of the edge, that vertical distance falls to zero. The other spin's edge lies about 2.44 eV lower.", "The gap of these bands, 0.63 eV, is well under HSE06's, 2.44, but HSE06 can overstate the gaps of such compounds, so either may be the nearer.", "The remaining notes are on the crystal's structure and ground state.", "The crystal's structure is within 0.1 Å of space group Pmn2_1.", "The crystal's relaxation began in space group Pmn2_1 with 16 atoms in the primitive cell, and didn't keep that symmetry.", "The magnetic order is undecided, since the lowest states are too close to rank with confidence.", "In our tests on oxides of tetravalent or pentavalent Cr, so narrow a gap in r²SCAN with a U was typically a quarter of HSE06's. So it may be several times too narrow, though the only one that we could set against measurement was too wide."], "on_the_method": {"known_error": "We have no test on magnets or on bands as narrow as its electrons' and holes', whose masses depend strongly on the functional and the U, and whose real carriers often hop as small polarons."}}, "run_times": {"this_property": ["r²SCAN+U single point with band energies, 5 runs (16 atoms, 160 k-points, spin-polarised): from 21 s (bands at 1 k-point) to 53 s (bands at 320 k-points) on 16 vCPUs, summing to 3.0 min.", "BoltzTraP2, band interpolation and Boltzmann transport (16 atoms, 4 bands, 325 irreducible k-points): 4 s on 4 vCPUs (AMD EPYC).", "Together these used 49 vCPU-minutes."]}}